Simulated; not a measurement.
{"formula": "La5Ga3", "space_group": "I4/mcm", "property": "Bader charges", "method": {"name": "r²SCAN, with Bader's analysis of the density", "program": "our DFT code", "known_error": "In our tests on over 100 crystals, our DFT code's and VASP's mean charges of an element differed by 0.01 e in the median, and by about 0.3 e at most, in perchlorates, where our DFT code's match a calculation with all the electrons."}, "notes": ["Sites are numbered by element in the order of the structure's list, and are given only where an element's atoms differ by 0.05 e or more.", "A Bader charge is not an oxidation state: in a salt it's usually smaller, and in an alloy it also counts how the atoms share the space.", "Our own script averages the atoms' charges, and gives any maximum of the density on a bond between two like atoms of a non-metal or metalloid to those atoms.", "Electrons between the atoms, as in an electride, count as an atom's unless the density has a maximum there."], "caution": "The crystal's structure or ground state is in some doubt; see the notes after the results.", "structure": {"cell": {"a": 12.268, "c": 6.316}, "sites": [["La", "4b", 0, 0.5, 0.25], ["La", "16k", 0.0903, 0.2135, 0], ["Ga", "4a", 0, 0, 0.25], ["Ga", "8h", 0.158, 0.658, 0]], "relaxed_in": "r²SCAN", "starting_structure": "a calculated one from the Alexandria database"}, "values": {"mean_charges_e": {"La": 0.99, "Ga": -1.66}, "charges_of_unlike_sites_e": {"La1": 0.64, "La2": 1.08, "Ga1": -1.52, "Ga2": -1.73}, "mean_basin_volumes_Å3": {"La": 27.6, "Ga": 33.2}}, "ground_state": {"method": "r²SCAN", "program": "our DFT code", "energy_above_hull_meV_per_atom": 27, "magnetic_order": "ferromagnetic"}, "notes_on_the_results": {"notes": ["The remaining notes are on the crystal's structure and ground state.", "The crystal lies 27 meV per atom above another structure of this formula, a measured one (COD 1528254) in space group P4/ncc.", "DFT often gives a metal weak moments that the real one lacks, so this one's may not be real."]}, "run_times": {"this_property": ["Our DFT code, r²SCAN single point with Bader charges (16 atoms, 180 k-points, spin-polarised): 74 s on 16 vCPUs (AMD EPYC)."]}}